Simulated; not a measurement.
{"formula": "LaRhO3", "space_group": "Pnma", "property": "Seebeck coefficient against doping and temperature", "of": {"carriers": "electrons"}, "method": {"name": "Boltzmann equation at a constant relaxation time, on r²SCAN's bands with spin–orbit coupling", "program": "The DFT code and BoltzTraP2 26.3.1", "known_error": "In our tests on 18 doped crystals with gaps under 1 eV in r²SCAN, it missed 76 measured coefficients by 24 μV/K in the median, and nine in ten by under 100."}, "notes": ["BoltzTraP2 interpolated the bands from 217 k-points that symmetry leaves distinct, and misses further points near the edges by about 2 meV.", "Each mass is that of one parabolic band with as many electrons and the same conductivity or Seebeck coefficient. Those are of the electrons alone, and count the undoped crystal's own among them.", "The values without an axis are for grains of all orientations side by side.", "While one sign of carrier conducts, the coefficient depends on how the relaxation time changes with energy, and not on its length. The second set of values has scattering in proportion to the density of states, which in doped crystals missed measurements by more, nearly always falling short, and sometimes had the wrong sign.", "Doping only moves the Fermi level in the static crystal's bands, which is crude at 10²¹ per cm³. Phonon drag and polarons are left out, and whether the crystal can be so doped or so heated isn't calculated."], "caution": "Some of these results are doubtful; see the notes after them.", "values": {"net_doping_per_cm3": [1e+18, 1e+19, 1e+20, 1e+21], "seebeck_coefficient_microvolt_per_K": {"300 K": [-711, -513, -319, -152], "600 K": [-772, -610, -412, -220], "900 K": [-286, -512, -450, -255]}, "seebeck_coefficient_with_scattering_by_density_of_states_microvolt_per_K": {"300 K": [-629, -432, -240, -106], "600 K": [-685, -563, -369, -196], "900 K": [-125, -423, -430, -245]}, "seebeck_coefficient_by_axis_microvolt_per_K": {"a": {"300 K": [-703, -506, -312, -145], "600 K": [-781, -602, -405, -214], "900 K": [-415, -553, -445, -250]}, "b": {"300 K": [-836, -638, -440, -226], "600 K": [-749, -671, -472, -264], "900 K": [14, -380, -483, -285]}, "c": {"300 K": [-699, -501, -306, -137], "600 K": [-772, -594, -397, -206], "900 K": [-417, -548, -438, -244]}}, "conductivity_over_relaxation_time_1e18_per_ohm_m_s": {"300 K": [0.013, 0.13, 1.3, 13], "600 K": [0.014, 0.13, 1.3, 13], "900 K": [0.11, 0.18, 1.4, 14]}, "conductivity_over_relaxation_time_by_axis_1e18_per_ohm_m_s": {"a": {"300 K": [0.017, 0.17, 1.7, 16], "600 K": [0.017, 0.16, 1.6, 16], "900 K": [0.12, 0.21, 1.6, 16]}, "b": {"300 K": [0.0029, 0.029, 0.31, 5.2], "600 K": [0.0069, 0.063, 0.64, 7.4], "900 K": [0.1, 0.12, 0.81, 8.6]}, "c": {"300 K": [0.019, 0.19, 1.9, 18], "600 K": [0.018, 0.17, 1.7, 16], "900 K": [0.12, 0.21, 1.6, 16]}}, "undoped_seebeck_coefficient_microvolt_per_K": {"600 K": -209, "900 K": -238}, "undoped_seebeck_coefficient_with_scattering_by_density_of_states_microvolt_per_K": {"600 K": 149, "900 K": -75}, "undoped_seebeck_coefficient_by_axis_microvolt_per_K": {"a": {"600 K": -474, "900 K": -379}, "b": {"600 K": 326, "900 K": 70}, "c": {"600 K": -452, "900 K": -382}}, "undoped_conductivity_over_relaxation_time_1e18_per_ohm_m_s": {"600 K": 0.0038, "900 K": 0.11}, "undoped_conductivity_over_relaxation_time_by_axis_1e18_per_ohm_m_s": {"a": {"600 K": 0.0037, "900 K": 0.11}, "b": {"600 K": 0.0037, "900 K": 0.1}, "c": {"600 K": 0.004, "900 K": 0.11}}, "undoped_carriers_of_each_sign_per_cm3": {"600 K": 1.7e+17, "900 K": 5.3e+18}, "fermi_level_above_the_conduction_band_bottom_eV": {"300 K": [-0.14, -0.08, -0.02, 0.06], "600 K": [-0.34, -0.23, -0.11, 0.03], "900 K": [-0.43, -0.37, -0.21, -0.02]}, "conductivity_mass_in_electron_masses": {"300 K": [2.2, 2.2, 2.2, 2.2], "600 K": [2.1, 2.1, 2.1, 2.1], "900 K": [2.1, 2.1, 2.1, 2.1]}, "seebeck_mass_in_electron_masses": {"300 K": [5.4, 5.4, 5.5, 6.2], "600 K": [5.7, 5.7, 5.7, 5.7], "900 K": [5.2, 5.2, 5.2, 5.1]}, "highest_power_factor_over_relaxation_time_1e10_W_per_m_K2_s": {"300 K": 30, "600 K": 64, "900 K": 88}, "doping_at_that_power_factor_per_cm3": {"300 K": 1e+21, "600 K": 1e+21, "900 K": 1e+21}, "seebeck_coefficient_at_that_power_factor_microvolt_per_K": {"300 K": -152, "600 K": -220, "900 K": -255}, "gap_of_these_bands_eV": 0.83}, "structure": {"cell": {"a": 5.751, "b": 7.904, "c": 5.516}, "sites": [["La", "4c", 0.0616, 0.25, 0.4843], ["Rh", "4a", 0, 0, 0], ["O", "4c", 0.4759, 0.25, 0.5966], ["O", "8d", 0.2004, 0.5493, 0.6951]], "relaxed_in": "r²SCAN", "starting_structure": "a measured one from the Crystallography Open Database"}, "ground_state": {"method": "r²SCAN", "program": "dft", "energy_above_hull_meV_per_atom": 0, "magnetic_order": "none"}, "notes_on_the_results": {"notes": ["The undoped crystal's own electrons and holes change the coefficient by 10 μV/K or more up to 10¹⁸ per cm³ at 600 K and up to 10¹⁹ at 900 K, and the second set's often at heavier doping and lower temperature too. Those values hang on the gap, and on giving electrons and holes the same relaxation time. r²SCAN usually makes a gap too narrow. HSE06 gives these bands a gap of 2.12 eV.", "The bands have a gap of 0.83 eV, against a gap of 0.84 eV without spin–orbit coupling. r²SCAN puts empty f bands too low and filled ones too high, so these results would be unreliable if the narrow f bands of La lay near a band edge, which this calculation doesn't tell.", "Within 0.3 eV of their bottom, the conduction bands have minima at Γ (one valley), at the zone-boundary point k = (0, 0.5, 0) (one valley, 0.03 eV higher) and at the zone-boundary point k = (0.5, 0, 0.5) (one valley, shared by 2 bands, 0.07 eV higher). Here k is in the reciprocal axes of the conventional cell. Valleys with a barrier of under 15 meV between them count as one.", "The undoped values hang on the gap, and the coefficient above all on the assumption that electrons and holes have the same relaxation time. At 600 K the two sets disagree even in its sign, so the bands alone don't settle it. At 300 K the gap is too wide for the sums to give them.", "The highest power factor is sought among the dopings of 10¹⁷ to 10²¹ per cm³ that give the coefficient the carriers' own sign, and leave the Fermi level within 0.5 eV of the gap. At 300, 600 and 900 K it is still rising at one of those limits.", "The remaining notes are on the crystal's structure and ground state.", "Learned potentials relaxed some other structures of this formula and put them higher, and DFT didn't calculate them, so one may still be lower.", "In our tests on compounds of Rh, Ir, Pd, Pt or Au with oxygen or a halogen, so narrow a gap in r²SCAN was typically 45 to 65% narrower than HSE06's, which may itself be too wide."]}, "run_times": {"this_property": ["r²SCAN+SOC single point with band energies, 3 runs (20 atoms, 72 k-points): from 26 s (bands at 20 k-points) to 91 s (bands at 193 k-points) on 16 vCPUs (AMD EPYC), summing to 2.5 min.", "BoltzTraP2, band interpolation and Boltzmann transport (20 atoms, 16 bands, 217 irreducible k-points): 9 s on 4 vCPUs (AMD EPYC).", "BoltzTraP2, band interpolation and search for valleys (20 atoms, 16 bands, 217 irreducible k-points): 3 s on 4 vCPUs (Intel Xeon).", "Together these used 41 vCPU-minutes."]}}